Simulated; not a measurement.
{"property": "energy of a planar fault", "host": "SiC", "host_structure": "zinc-blende", "fault": "coherent twin boundary on (1 1 1)", "condition": "+2% of biaxial strain", "series": ["The coherent twin boundary on (1 1 1) in zinc-blende SiC, by biaxial strain"], "definition": "The energy is the excess over the perfect crystal, for each unit of the fault's area. The twin is a rotated one, which keeps the crystal's polarity. A negative energy means that the faulted crystal lies below the perfect one. The strain lies in the fault's plane, and the crystal is free along the normal.", "method": "r²SCAN, with plane waves and PAW, in a periodic cell of 56 atoms with no vacuum, and two boundaries in its 70 Å. The stacking defines the structure, so none was searched for. The atoms and the cell relaxed along the normal, keeping the threefold symmetry. The plane waves faded out smoothly about a cutoff of 390 eV, with Gaussian smearing of 0.01 eV, and energies are taken to zero width. It was relaxed on 9×9×1 k-points, and its energy is on 15×15×1. The DFT code's search for lower electronic states ran on each final structure, and included magnetic ones. HSE06, PBEsol and LDA repeated it as single points on r²SCAN's structures, at 390, 390 and 390 eV. The structures were scaled by 1.000 for PBEsol and 0.994 for LDA, which brings the pure host to that functional's own volume. HSE06 took the coarser mesh, and its energies add r²SCAN's change from that to the finer one. TASK gave band edges alone. There is no spin–orbit coupling, and no vibration or temperature. Neighbours are listed out to 2.30 Å, or to 1.22 times the nearest one's distance if that is more.", "known_errors": "Against measured intrinsic, I2 and single Shockley faults in 20 semiconductors, the median error was 10% (6 mJ/m²) in r²SCAN, 11% in HSE06, 18% in PBEsol and 29% in LDA. r²SCAN missed by a factor of 1.7 to 4.6 in ZnO, where it was low, and in GaN, InN, BeO, ZnS and ZnSe, where it was high. Other stackings' energies weren't checked. Cells half as long again moved 14 faults' energies by 1.2 mJ/m² (0.5%) on average, and at most by 9 (2.5%). The effect of strain or of carriers hasn't been checked against measurements.", "fault_energy_mJ_per_m2": {"r2SCAN": 10.3, "HSE06": 4.7, "PBEsol": -2.0, "LDA": -1.1}, "agreement": "A method is within 2 of zero, so the sign is unsure. They span 12.3, or 272% of their mean size.", "band_edges": {"about": "These are one-electron levels of the repeated cell, with no exciton. Each shift is from the perfect crystal's edge, aligned by the atoms' potentials midway between faults, and a narrowing over the gap means that the bands overlap. r²SCAN looked for the edges at the crystal's valleys and along lines of the plane's zone, and the other functionals took its best k-points, which are in the cell's first two reciprocal vectors. A share is a level's within 4 Å of a fault's middle, where 21% of the atoms lie. A level that the fault binds weakly or repels depends on the faults' spacing, and on the field that their steps of potential leave between them. A shift away from the gap comes from the repetition, and a lone fault has none. Against 12 measured falls of an exciton's energy at stacking faults, HSE06's narrowing had a median error of 23% (0.03 eV). It was within 15% for six of seven faults in 4H-SiC and 78% too large for the (4,1) fault, and 31 to 52% too small in GaN, ZnO and GaAs. Other boundaries' levels weren't checked. Cells half as long again moved five narrowings by 0.02 eV (14%) on average, and more than doubled 3C-SiC's, which is polar.", "HSE06": {"perfect_gap_eV": 2.111, "narrowing_eV": -0.061, "last_filled_level": {"shift_eV": 0.003, "share_near_a_fault": 0.22, "k_in_the_plane": [0.0, 0.0]}, "first_empty_level": {"shift_eV": 0.063, "share_near_a_fault": 0.07, "k_in_the_plane": [0.5, 0.0]}}, "r2SCAN": {"perfect_gap_eV": 1.601, "narrowing_eV": -0.06, "last_filled_level": {"shift_eV": 0.002, "share_near_a_fault": 0.22, "k_in_the_plane": [0.0, 0.0]}, "first_empty_level": {"shift_eV": 0.062, "share_near_a_fault": 0.07, "k_in_the_plane": [0.5, 0.0]}}, "TASK": {"perfect_gap_eV": 1.87, "narrowing_eV": -0.063, "last_filled_level": {"shift_eV": 0.003, "share_near_a_fault": 0.22, "k_in_the_plane": [0.0, 0.0]}, "first_empty_level": {"shift_eV": 0.066, "share_near_a_fault": 0.07, "k_in_the_plane": [0.5, 0.0]}}, "agreement_on_the_narrowing": "The methods agree on the sign. They span 0.003, or 5% of their mean size."}, "rise_in_an_electron's_potential_energy_across_the_fault_towards_the_cation_face_eV": {"r2SCAN": 0.146, "HSE06": 0.148, "PBEsol": 0.14, "LDA": 0.14}, "at_the_fault_r2SCAN": {"energy_for_each_cell_of_the_plane_meV": 5.5, "area_of_that_cell_ang2": 8.55, "on_the_coarser_mesh_mJ_per_m2": 10.3, "expansion_along_the_normal_ang": 0.008, "layers_by_cubic_or_hexagonal_stacking": "ccccccchccccccccccccchcccccc", "nearest_inequivalent_atoms": [{"element": "C", "height_ang": -4.07, "stacking": "cubic", "neighbours_ang": "1 Si at 1.890, 3 Si at 1.916", "bader_charge_e": -2.85}, {"element": "Si", "height_ang": -3.46, "stacking": "cubic", "neighbours_ang": "1 C at 1.889, 3 C at 1.916", "bader_charge_e": 2.85}, {"element": "C", "height_ang": -1.57, "stacking": "cubic", "neighbours_ang": "1 Si at 1.889, 3 Si at 1.918", "bader_charge_e": -2.85}, {"element": "Si", "height_ang": -0.95, "stacking": "hexagonal", "neighbours_ang": "1 C at 1.895, 3 C at 1.918", "bader_charge_e": 2.84}, {"element": "C", "height_ang": 0.95, "stacking": "hexagonal", "neighbours_ang": "1 Si at 1.895, 3 Si at 1.915", "bader_charge_e": -2.85}, {"element": "Si", "height_ang": 1.56, "stacking": "cubic", "neighbours_ang": "1 C at 1.889, 3 C at 1.915", "bader_charge_e": 2.86}, {"element": "C", "height_ang": 3.45, "stacking": "cubic", "neighbours_ang": "1 Si at 1.889, 3 Si at 1.916", "bader_charge_e": -2.85}, {"element": "Si", "height_ang": 4.07, "stacking": "cubic", "neighbours_ang": "1 C at 1.889, 3 C at 1.916", "bader_charge_e": 2.85}]}, "perfect_crystal_r2SCAN": {"space_group": "F-43m (216)", "unstrained_cell_to_which_the_indices_refer": {"a_ang": 4.356, "b_ang": 4.356, "c_ang": 4.356, "alpha": 90.0, "beta": 90.0, "gamma": 90.0}, "bulk_modulus_at_fixed_shape_and_sites_GPa": 227, "unstrained_gap_eV": 1.72, "stress_xx_yy_zz_GPa_tension_positive": [11.3, 11.3, 0.0], "atoms": [{"element": "C", "neighbours_ang": "1 Si at 1.889, 3 Si at 1.916", "bader_charge_e": -2.85}, {"element": "Si", "neighbours_ang": "1 C at 1.889, 3 C at 1.916", "bader_charge_e": 2.85}]}, "structure_r2SCAN": {"space_group": "P6_3mc (186)", "cell_ang": [[3.142, 0.0, 0.0], [1.571, 2.721, 0.0], [0.0, 0.0, 70.191]], "atoms_ang": ["Si 0.000 0.000 -0.008", "C 0.000 0.000 1.881", "Si 3.142 1.814 2.498", "C 3.142 1.814 4.387", "Si 1.571 0.907 5.004", "C 1.571 0.907 6.894", "Si 0.000 0.000 7.510", "C 0.000 0.000 9.400", "Si 3.142 1.814 10.017", "C 3.142 1.814 11.906", "Si 1.571 0.907 12.523", "C 1.571 0.907 14.412", "Si 0.000 0.000 15.029", "C 0.000 0.000 16.917", "Si 3.142 1.814 17.540", "C 3.142 1.814 19.435", "Si 0.000 0.000 20.050", "C 0.000 0.000 21.939", "Si 1.571 0.907 22.556", "C 1.571 0.907 24.445", "Si 3.142 1.814 25.062", "C 3.142 1.814 26.952", "Si 0.000 0.000 27.568", "C 0.000 0.000 29.458", "Si 1.571 0.907 30.075", "C 1.571 0.907 31.964", "Si 3.142 1.814 32.581", "C 3.142 1.814 34.470", "Si 0.000 0.000 35.087", "C 0.000 0.000 36.977", "Si 1.571 0.907 37.593", "C 1.571 0.907 39.483", "Si 3.142 1.814 40.100", "C 3.142 1.814 41.989", "Si 0.000 0.000 42.606", "C 0.000 0.000 44.495", "Si 1.571 0.907 45.112", "C 1.571 0.907 47.002", "Si 3.142 1.814 47.618", "C 3.142 1.814 49.508", "Si 0.000 0.000 50.124", "C 0.000 0.000 52.013", "Si 1.571 0.907 52.635", "C 1.571 0.907 54.530", "Si 0.000 0.000 55.145", "C 0.000 0.000 57.034", "Si 3.142 1.814 57.651", "C 3.142 1.814 59.541", "Si 1.571 0.907 60.157", "C 1.571 0.907 62.047", "Si 0.000 0.000 62.664", "C 0.000 0.000 64.553", "Si 3.142 1.814 65.170", "C 3.142 1.814 67.059", "Si 1.571 0.907 67.676", "C 1.571 0.907 69.566"]}, "run_times": ["r²SCAN relaxation of the perfect crystal, in the DFT code (2 atoms): 8 s on 8 vCPUs (AMD EPYC).", "r²SCAN relaxation of a fault, with single points of it and of the perfect crystal, in the DFT code (56 atoms): 238 s on 16 vCPUs (Intel Xeon).", "HSE06 single points on r²SCAN's structures, in the DFT code (56 atoms): 488 s on 16 vCPUs (AMD EPYC).", "PBEsol search for the perfect crystal's volume, in the DFT code (2 atoms): 3 s on 8 vCPUs (AMD EPYC).", "PBEsol single points on r²SCAN's structures, in the DFT code (56 atoms): 105 s on 16 vCPUs (Intel Xeon).", "LDA search for the perfect crystal's volume, in the DFT code (2 atoms): 4 s on 8 vCPUs (AMD EPYC).", "LDA single points on r²SCAN's structures, in the DFT code (56 atoms): 188 s on 16 vCPUs (Intel Xeon).", "TASK single points on r²SCAN's structures, in the DFT code (56 atoms): 211 s on 16 vCPUs (AMD EPYC)."]}